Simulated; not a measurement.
{"material": "monolayer InSe on Rh(100)", "family": "contacts to monolayer semiconductors", "design": {"channel": "InSe", "contact": "Rh", "face": "(100)"}, "method": "r²SCAN+rVV10 with PAW at 420 eV and 0.1 eV of Gaussian smearing relaxes one sheet on a slab at least 6.5 Å thick, from a structure that the learned potential PET-MAD has chosen and relaxed. A metal's values are the mean of two thicknesses. The free sheet's band edges are HSE06's, with spin–orbit shifts from r²SCAN in VASP.", "check_against_measurements": {"summary": "Against published spectra of 18 monolayers on clean conductors (such as those of Bruix et al.), hole barriers were 0.20 eV off (root mean square, and 0.64 at worst), and the change from one channel to another 0.13 eV off, while three monolayer transistors' electron barriers (Xing et al. and Liu et al.) were 0.16 to 0.63 eV under the calculated ones. The change from one contact to another is much less sure: in those spectra it was 0.23 eV off, no better than predicting no change (0.20), and in devices, mostly of thicker flakes that were calculated as one sheet, it was 0.34 eV off against 0.42, a gain that rests on one laboratory's series, with only 5 of 14 large calculated changes measured at half their size or more. One more measured contact gave no result, as its relaxation didn't settle. A later comparison, with one spectrum each of MoSSe, WSSe, PtTe₂, phosphorene, arsenene and PbI₂ (such as that of Sakano et al.), was worse: their hole barriers were 0.38 eV off (0.73 for phosphorene), and a change of channel 0.41 eV, against 0.73 for predicting none. Beyond those, only the dichalcogenides of Mo and W, PtSe₂, InSe and GaSe were compared. The other properties, the metallic compounds and most of the other contacts weren't.", "properties": {"electron barrier": {"bar": "missed, with an error of 0.23 eV in a change of contact in spectra, against 0.20 for predicting no change, though it met the bar in devices and, over all the spectra, for a change of channel", "least_change_taken_as_resolved": "0.45 eV"}, "hole barrier": {"bar": "missed, with an error of 0.23 eV in a change of contact in spectra, against 0.20 for predicting no change, though it met the bar in devices and, over all the spectra, for a change of channel", "least_change_taken_as_resolved": "0.45 eV"}}, "failed": {"a barrier's change between two contacts, against spectra": "an error in a change of 0.23 eV, against a bar of 0.40 and 0.20 for predicting no change, though it beat that against devices"}}, "no_result": "The atoms were still rearranging after 56 steps of relaxation.", "run_times": ["starting structure from the learned potential PET-MAD, 2 runs (107 to 122 atoms): 99 to 112 s each on 16 vCPUs (AMD EPYC).", "r²SCAN+rVV10 relaxation in our DFT code, 5 runs (107 to 122 atoms): 2,240 to 5,452 s each on 60 vCPUs (AMD EPYC, Intel Xeon).", "r²SCAN+rVV10 single point in our DFT code (107 atoms): 176 s on 60 vCPUs (Intel Xeon).", "r²SCAN+rVV10 single points on the whole and its two parts in our DFT code (107 atoms): 276 s on 60 vCPUs (Intel Xeon)."]}